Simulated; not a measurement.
{"formula": "BaZnTiF7", "space_group": "P2_1/c", "property": "relaxed structure and formation energy", "method": {"name": "r²SCAN+U (U = 1.4 eV on Ti)", "program": "dft", "known_error": "On oxides and halides with a U in our tests, it missed measured formation enthalpies by 0.03 eV per atom and volumes by 1% on average. Its competing phases and elements may have used any of our builds. Put on one zero, their energies agreed within 0.13 meV per atom in nine of ten, but about one magnetic run in fifty ended in another state."}, "notes": ["A learned potential took the relaxation's first steps, and DFT finished it. No distortion of lower symmetry was looked for, except any that an order of spins or orbitals brings, so the crystal may be unstable against one.", "The hull is built from a list of measured and predicted phases of these elements, in the same method. Most of those were relaxed by a learned potential and then loosely by DFT, which in a few left the potential's cell as it was.", "The energies of the metals with a U, and of O₂, F₂ and Cl₂, each have a shift that is fitted to measured formation enthalpies.", "In our tests on fluorides of Cr and Co, the method favoured the metal's higher valence by about 0.2 eV per metal atom, which bears on the energy above the hull.", "A label such as F1 counts that element's sites, in the structure's order.", "The formation energy is relative to bcc Ba, hcp Zn, Ti's fitted energy and F₂'s fitted energy.", "Our list of phases has no other structure of this formula, so none was compared.", "The relaxed crystal is itself among the listed phases, one from the Materials Project.", "In our tests on five chlorides and bromides, the gap in r²SCAN with a U was up to 1.5 eV too narrow. We have tested no fluoride, whose gap may be several eV too narrow.", "r²SCAN+U can choose the wrong magnetic order, or give one to a crystal that really has none.", "A U can give moments to a compound with one d electron that really has none, as it does the metal SrVO₃, and VO₂, whose ions really pair."], "caution": "Some of these results are doubtful; see the notes after them.", "values": {"formation_energy_eV_per_atom": -3.548, "energy_above_hull_meV_per_atom": 3, "band_gap_eV": 2.13, "gap_is_direct": false, "least_direct_gap_eV": 2.14, "density_g_per_cm3": 4.75, "volume_Å3_per_atom": 13.42, "magnetic_order": "ferromagnetic", "kind_of_order_is_decided_in_this_method": false, "net_moment_μB_per_formula_unit": 1.0, "dimensions_of_bonding": 3, "is_polar": false, "nearest_neighbours_Å": {"Ti–F": 1.88, "Zn–F": 1.92, "Ba–F": 2.63}, "neighbours": {"Ba": "12 F at 2.63 to 3.20 Å [BaF₁₂ anticuboctahedron; 2 more F at 3.83 to 3.88 Å]", "Zn": "6 F at 1.92 to 2.18 Å [ZnF₆ octahedron, uneven bonds, angles 79 to 102°]", "Ti": "6 F at 1.88 to 2.03 Å [TiF₆ octahedron, angles 83 to 96°]", "F1, F4 and F7": "1 Ti at 1.97 to 2.03 Å, 1 Zn at 2.07 to 2.18 Å (Ti–F–Zn 98 to 129°) and 2 Ba at 2.86 to 3.20 Å", "F2": "1 Zn at 1.92 Å and 2 Ba at 2.63 and 2.65 Å", "F3 and F5": "1 Ti at 2.00 to 2.01 Å, 1 Zn at 1.97 to 2.02 Å (Ti–F–Zn 122 to 125°) and 1 Ba at 2.91 to 2.98 Å", "F6": "1 Ti at 1.88 Å and 2 Ba at 2.76 and 2.78 Å"}, "shortest_distances_of_other_pairs_Å": {"Zn–Ti": 3.16, "Ba–Zn": 3.75, "Ba–Ti": 3.84}, "lowest_mixture_of_other_formulas": [{"formula": "BaTiF6", "space_group": "R-3m", "share_of_atoms": 0.8, "formation_energy_eV_per_atom": -3.95, "structure_is_from": "the Materials Project"}, {"formula": "ZnF2", "space_group": "P4_2/mnm", "share_of_atoms": 0.15, "formation_energy_eV_per_atom": -2.605, "structure_is_from": "the Materials Project"}, {"formula": "Zn", "share_of_atoms": 0.05}], "energy_above_that_mixture_meV_per_atom": 3}, "structure": {"cell": {"a": 5.665, "b": 9.923, "c": 9.56, "beta": 92.84}, "sites": [["Ba", "4e", 0.2344, 0.1844, 0.0014], ["Zn", "4e", 0.1936, 0.6016, 0.8101], ["Ti", "4e", 0.3045, 0.6102, 0.1893], ["F", "4e", 0.0167, 0.7113, 0.2481], ["F", "4e", 0.1067, 0.5399, 0.6242], ["F", "4e", 0.131, 0.0559, 0.6254], ["F", "4e", 0.2434, 0.6932, 0.0039], ["F", "4e", 0.3805, 0.0546, 0.3786], ["F", "4e", 0.3939, 0.5416, 0.3679], ["F", "4e", 0.4746, 0.7175, 0.7502]], "relaxed_in": "r²SCAN+U (U = 1.4 eV on Ti)", "before_relaxation": {"source": "a calculated one from the Materials Project", "space_group": "P2_1/c", "cell": {"a": 5.716, "b": 10.081, "c": 9.682, "beta": 92.7}, "sites": [["Ba", "4e", 0.2349, 0.1846, 0.001], ["Zn", "4e", 0.1962, 0.601, 0.8097], ["Ti", "4e", 0.3037, 0.6107, 0.1891], ["F", "4e", 0.0161, 0.7104, 0.2481], ["F", "4e", 0.1105, 0.5411, 0.6219], ["F", "4e", 0.1327, 0.055, 0.6268], ["F", "4e", 0.2425, 0.6936, 0.0048], ["F", "4e", 0.382, 0.0558, 0.3796], ["F", "4e", 0.3924, 0.5423, 0.3671], ["F", "4e", 0.4773, 0.7193, 0.75]]}}, "notes_on_the_results": {"notes": ["The lowest orders that were compared lie within 1 meV per magnetic atom of each other, so in this method the crystal would order only below about 10 K, if at all, unless other pairs of spins couple more strongly.", "Through its 12 F, Ba shares faces with 1 Zn and 1 Ti, edges with 4 Ba, 2 Zn and 2 Ti, and corners with 2 Ba, 3 Zn and 3 Ti. Through its 6 F, Zn shares a face with 1 Ba, edges with 2 Ba and 1 Ti, and corners with 3 Ba and 3 Ti. Through its 6 F, Ti shares a face with 1 Ba, edges with 2 Ba and 1 Zn, and corners with 3 Ba and 3 Zn.", "The magnetic order is undecided, since the lowest states are too close to rank with confidence.", "The gap depends on the order: in r²SCAN+U and on the same k-points, another state, with opposed spins and no net moment, has a gap that is 0.06 eV wider.", "Occupations of the d shells' natural orbitals, out of 1 for each spin, with U = 1.4 eV on Ti: Ti, majority 0.99, 0.20, 0.16, 0.10 × 2 and minority 0.18, 0.16, 0.09 × 2, 0.06.", "The electrons with a U may settle in several states, and this is the lowest that a search found in this cell.", "The band gap is indirect, from the zone-boundary point k = (0.5, 0, 0) to Γ. Both edges of the gap belong to the majority spin. The least direct gap within one spin lies at Γ. Here k is in the reciprocal axes of the conventional cell."]}, "run_times": {"relaxation_and_ground_state": ["The learned potential PET-MAD, first guess at the structure, which DFT may not use (40 atoms): 53 s on 4 vCPUs (AMD EPYC).", "r²SCAN+U single point, 23 runs (spin-polarised): from 9 s (40 atoms, 12 k-points, light settings) to 2.1 min (40 atoms, 84 k-points) on 16 vCPUs, summing to 11 min.", "r²SCAN+U single point (40 atoms, 20 k-points, light settings): 28 s on 4 vCPUs (Intel Xeon).", "r²SCAN+U search for the lowest filling of the orbitals, 2 runs (40 atoms, 6 k-points, spin-polarised, light settings): 96 s to 13 min each on 4 vCPUs (Intel Xeon).", "r²SCAN+U relaxation (40 atoms, 20 k-points, spin-polarised, 7 steps): 39 s on 16 vCPUs (AMD EPYC).", "r²SCAN+U single point with band energies, 2 runs (40 atoms, 84 k-points, spin-polarised): 72 s (bands at 10 k-points) and 78 s (bands at 75 k-points) on 16 vCPUs.", "Together these used 4.8 vCPU-hours."]}}